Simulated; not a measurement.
{"formula": "TaNb2Al2", "space_group": "P4/mbm", "property": "relaxed structure and formation energy", "method": {"name": "r²SCAN", "program": "dft", "known_error": "On alloys and other crystals with few anions or none in our tests, it missed measured formation enthalpies by 0.05 eV per atom and volumes by 1.5% on average. Its competing phases and elements may have used any of our builds. Put on one zero, their energies agreed within 0.13 meV per atom in nine of ten, but about one magnetic run in fifty ended in another state."}, "notes": ["A learned potential took the relaxation's first steps, and DFT finished it. No distortion of lower symmetry was looked for, except any that an order of spins or orbitals brings, so the crystal may be unstable against one.", "The values with spin–orbit coupling rest on a further run, with no atom moved. All the others leave it out.", "The hull is built from a list of measured and predicted phases of these elements, in the same method. Most of those were relaxed by a learned potential and then loosely by DFT, which in a few left the potential's cell as it was.", "In our tests the cohesive energies of 22 transition metals missed by 0.4 eV per atom on average, and a compound carries its elements' errors in proportion.", "The states at the Fermi level are averaged over about 0.1 eV.", "The formation energy is relative to bcc Ta, bcc Nb and fcc Al.", "Our list of phases has no other structure of this formula, so none was compared."], "values": {"formation_energy_eV_per_atom": -0.345, "energy_above_hull_meV_per_atom": 11, "cohesive_energy_eV_per_atom": 5.95, "band_gap_eV": 0.0, "states_at_fermi_level_per_eV_per_atom": 0.33, "unenhanced_sommerfeld_coefficient_mJ_per_K2_per_mol_of_atoms": 0.78, "density_g_per_cm3": 8.24, "volume_Å3_per_atom": 16.97, "magnetic_order": "none", "formation_energy_with_spin_orbit_eV_per_atom": -0.348, "band_gap_with_spin_orbit_eV": 0.0, "states_at_fermi_level_with_spin_orbit_per_eV_per_atom": 0.34, "dimensions_of_bonding": 3, "is_polar": false, "nearest_neighbours_Å": {"Al–Al": 2.48, "Nb–Al": 2.63, "Ta–Al": 2.76}, "neighbours": {"Ta": "4 Al at 2.76 Å, 8 Nb at 3.11 Å and 2 Ta at 3.48 Å", "Nb": "6 Al (2 at 2.63 and 4 at 2.75 Å), 4 Ta at 3.11 Å and 3 Nb (1 at 3.45 and 2 at 3.48 Å)", "Al": "1 Al at 2.48 Å, 6 Nb (2 at 2.63 and 4 at 2.75 Å) and 2 Ta at 2.76 Å"}, "lowest_mixture_of_other_formulas": [{"formula": "Nb2Al", "space_group": "P4_2/mnm", "share_of_atoms": 0.54, "formation_energy_eV_per_atom": -0.349, "structure_is_from": "the Materials Project"}, {"formula": "Ta2Al", "space_group": "P4_2/mnm", "share_of_atoms": 0.3, "formation_energy_eV_per_atom": -0.302, "structure_is_from": "the Materials Project"}, {"formula": "NbAl3", "space_group": "I4/mmm", "share_of_atoms": 0.16, "formation_energy_eV_per_atom": -0.481, "structure_is_from": "the Materials Project"}], "energy_above_that_mixture_meV_per_atom": 11}, "structure": {"cell": {"a": 6.98, "c": 3.483}, "sites": [["Ta", "2a", 0, 0, 0], ["Nb", "4h", 0.1748, 0.6748, 0.5], ["Al", "4g", 0.3744, 0.8744, 0]], "relaxed_in": "r²SCAN", "before_relaxation": {"source": "a calculated one from the Open Quantum Materials Database", "space_group": "P4/mbm", "cell": {"a": 7.004, "c": 3.49}, "sites": [["Ta", "2a", 0, 0, 0], ["Nb", "4h", 0.1748, 0.6748, 0.5], ["Al", "4g", 0.3743, 0.8743, 0]]}}, "notes_on_the_results": {"notes": ["The relaxed crystal is itself among the listed phases, one from OQMD.", "No lower state came from starting with parallel spins."]}, "run_times": {"relaxation_and_ground_state": ["The learned potential PET-MAD, first guess at the structure, which DFT may not use (10 atoms): 14 s on 4 vCPUs (AMD EPYC).", "r²SCAN single point, 5 runs (10 atoms): from 7 s (180 k-points, light settings) to 13 s (504 k-points) on 4 vCPUs (AMD EPYC), summing to 52 s.", "r²SCAN relaxation (10 atoms, 216 k-points, 6 steps): 20 s on 4 vCPUs (AMD EPYC).", "r²SCAN single point with band energies (10 atoms, 252 k-points, bands at 148 k-points): 10 s on 16 vCPUs (AMD EPYC).", "r²SCAN single point with density of states (10 atoms, 108 k-points, 864-point k-mesh for the density of states): 14 s on 4 vCPUs (AMD EPYC).", "r²SCAN+SOC single point with density of states (10 atoms, 108 k-points, 864-point k-mesh for the density of states): 13 s on 16 vCPUs (AMD EPYC).", "Together these used 13 vCPU-minutes."]}}